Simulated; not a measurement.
{"formula": "La5Ge2Te", "space_group": "I4/mcm", "property": "magnetic ground state among collinear orders", "method": {"name": "r²SCAN", "program": "dft", "known_error": "On metals with no moment on V to Ni or in an f shell in our tests, it told rightly whether a magnet has a net moment or is an antiferromagnet in 4 of 7, gave moments to 7 of 18 that have no magnetic order, and made weak magnets' moments several times too large. Its competing phases and elements may have used any of our builds. Put on one zero, their energies agreed within 0.13 meV per atom in nine of ten, but about one magnetic run in fifty ended in another state."}, "notes": ["The moments are spins alone, and a site's is that within a sphere whose radius is about 0.4 of its atom's shortest bond.", "A label such as La1 counts that element's sites, in the structure's order.", "The values with spin–orbit coupling rest on a further run, with no atom moved and the spins started along c. All the others leave it out.", "The polarisation is averaged over about 0.1 eV.", "r²SCAN can give a metal moments that are too large, or that the real one lacks, and can choose the wrong order."], "caution": "Some of these results are doubtful; see the notes after them.", "values": {"magnetic_order": "ferromagnetic", "kind_of_order_is_decided_in_this_method": false, "net_moment_μB_per_formula_unit": 2.85, "magnetisation_T": 0.13, "site_moments_μB": {"La1": 0.31, "La2": [0.28, 0.14, 0.07], "Ge": -0.04}, "spin_polarisation_at_fermi_level_percent": 17, "with_spin_orbit": {"sizes_of_spin_moments_μB": {"La": {"from": 0.07, "to": 0.32}}, "net_spin_moment_μB_per_formula_unit": 2.9}, "without_it_on_the_same_k_points": {"sizes_of_spin_moments_μB": {"La": {"from": 0.07, "to": 0.32}}, "net_spin_moment_μB_per_formula_unit": 2.9}, "list_of_orders": [{"order": "spins opposed in none of the La2–La2 pairs at 3.58 Å, none of the La1–La2 pairs at 3.74 Å, 1/4 of the La1–La1 pairs at 5.90 Å, none of the bridged La2–La2 pairs at 6.68 Å and none of the La1–La1 pairs at 7.10 Å", "energy_meV_per_magnetic_atom": -2.7}, {"order": "parallel spins (0.3 μB on only 1/5 of the La)", "energy_meV_per_magnetic_atom": 0}, {"order": "spins opposed in none of the La2–La2 pairs at 3.58 Å, 1/6 of the La1–La2 pairs at 3.74 Å, half of the La1–La1 pairs at 5.90 Å, 2/5 of the La2–La2 pairs at 6.61 Å, half of the bridged La2–La2 pairs at 6.68 Å and half of the La1–La1 pairs at 7.10 Å", "energy_meV_per_magnetic_atom": 0.5}]}, "structure": {"cell": {"a": 8.337, "c": 14.279}, "sites": [["La", "4c", 0, 0, 0], ["La", "16l", 0.1527, 0.6527, 0.1397], ["Ge", "8h", 0.3493, 0.8493, 0], ["Te", "4a", 0, 0, 0.25]], "relaxed_in": "r²SCAN", "starting_structure": "a calculated one from the Alexandria database"}, "ground_state": {"method": "r²SCAN", "program": "dft", "energy_above_hull_meV_per_atom": 66}, "notes_on_the_results": {"notes": ["Opposed spins lay about as low or lower in the rougher runs, and that order may not have been relaxed in the structure by which parallel spins then gained, so the kind of order isn't decided.", "By their coarse meshes of k-points, the list's energies can be several meV off.", "The pairs that Te bridges at over 140° are La–Te–La at 6.68 Å (142°) and 7.14 Å (180°).", "This is the lowest state found from nine collinear starts. The list's distances and energies, per magnetic atom, are from rougher runs with fewer k-points, on the structure to which parallel spins first relaxed. With the two compared states relaxed and with the full k-points, the best other state of short period (spins opposed in all of the La2–La2 pairs at 3.58 Å, none of La1–La2 at 3.74 Å, half of La1–La1 at 5.90 Å, none of bridged La2–La2 at 6.68 Å and none of La1–La1 at 7.10 Å) lies 25 meV per magnetic atom higher. An order that turns over less often, as with two layers up and two down, or unevenly, as with one spin in four, lies closer to parallel spins, at +7.6 meV per magnetic atom with the full k-points, but isn't counted as the best other state. At least one more order whose period is longer than the shortest in its direction lies closer too, and isn't counted either. The list leaves out further states, from +13.4 up. The atoms that count as magnetic here are 3/5 of the La.", "Parallel spins gain 15.2 meV per magnetic atom by a distortion that changes the crystal's symmetry, to which an opposed order led, and the comparison allows for that.", "A distortion to a lower symmetry shifts atoms by up to 0.04 Å, which is averaged out in the structure that is given."]}}